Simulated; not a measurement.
{"material": "amorphous Zn₀.₈Ta₀.₂O₁.₃ on monolayer WS₂", "family": "amorphous insulators on monolayer channels", "design": {"channel": "WS2", "host": "Zn", "guest": "Ta", "share": 0.2, "nitrogen": 0}, "what": "one periodic stack of amorphous Zn₀.₈Ta₀.₂O₁.₃ and monolayer WS₂, with two interfaces", "formula": "Ta12W12Zn48H8O82S24", "method": "A stack is periodic, with one perfect trigonal prismatic sheet of 12 formula units between the two faces of a film of the insulator. The film was melted and quenched alone by the learned potential PET-MAD, with every mass set to 25 u, and four hydrogens on each face, which extra anions balance (two H₂O in an oxide). Restraints kept it within 21 Å, the anions apart, and each hydrogen on an anion near its face. That potential, with D3's dispersion, laid the sheet on the film and set the stack's height. Then r²SCAN+rVV10 relaxed its atoms for up to about eight steps at Γ, and r²SCAN at one other k-point lined up the sheet and the film's middle by the potentials at their atoms. The insulator's edges are medians over 6 cells of the glass alone, which PET-MAD quenched and r²SCAN relaxed. They are from PBE0 with 1/ε∞ of exact exchange, in one snapshot of PET-MAD's zero-point and 300 K vibrations. The sheet is cut from the 2H crystal, as r²SCAN+rVV10 relaxes that. Its edges are the free sheet's in HSE06, each moved as spin–orbit coupling moves r²SCAN's. The code is our DFT code, but for the crystal, the spin–orbit shifts and the glass's ε∞, which are VASP's.", "check_against_measurements": {"summary": "This method failed its check, against 20 barriers for holes by photoemission on MoS₂ and WS₂ of one or more layers. A change of insulator was 1.31 eV off (root mean square), where 0.5 was allowed and predicting no change gives 1.28. The values were 1.0 eV off, and the worst, one each of TiO₂ and ZnO, 2.5 eV. Three changes of channel on silica were 0.95 eV off, against 0.57. Six conduction edges by internal photoemission were from 0.4 eV too low to 1.4 eV too high. These figures are from before hydrogen was tethered to the anions in the melt. The channel's gap, which the barrier for electrons subtracts, is unchecked, as are the density, the permittivity and the bonds.", "properties": {}}, "caveats": ["The barriers rest on the dipoles of the film's faces, which the potential and the assumed amount of hydrogen set, and the standard errors leave that out. The potential feels no long-range field, and nothing keeps a film unpolarised. So a stack's barriers are for the film's middle, between faces whose own can differ by 2 eV. An insulator that is grown on a sheet may meet it quite differently, and its screening of the sheet's gap isn't included.", "A stack has a gap if r²SCAN gives it over 0.3 eV at its one k-point. The others are averaged in, and the mean is unsound if they are the majority.", "By our own rule, a cell is partly crystallised if its cations' strongest Bragg peak is over half a perfect crystal's. Glassy ones have 0.15 to 0.4 of it, and some lie between.", "The hybrid's gaps of these glasses can miss those of real films by about 2 eV either way. Silica's is 9.9 eV against a measured 8.9 (Afanas'ev and Stesmans, 2000).", "The quick quench leaves defects in some films, such as molecules of water, or silicon with under four anions."], "this_stack": {"electron_barrier_ev": 0.949, "hole_barrier_ev": 1.227, "r2scan_gap_at_one_k_point_ev": 2.308}, "mean_of_all_stacks": {"electron_barrier_ev": 0.797, "hole_barrier_ev": 1.379, "percent_with_a_gap": 100.0}, "partly_crystallised": false, "strongest_bragg_peak_of_the_cations": 0.161, "closest_pair_across_without_hydrogen": {"atoms": "S–O", "angstrom": 2.74}, "hydrogens_on_no_anion": 0, "quench_ps": 16.2, "structure_from_learned_potential": {"lattice_angstrom": [[10.97, 0.0, 0.0], [-5.485, 9.5, 0.0], [0.0, 0.0, 25.767]], "sites_fractional": [["W", 0.1838, 0.6691, 0.0542], ["S", 0.8501, 0.3355, 0.9948], ["S", 0.8487, 0.335, 0.1146], ["W", 0.3499, 0.0027, 0.0529], ["S", 0.0172, 0.6683, 0.9937], ["S", 0.0172, 0.6703, 0.1147], ["W", 0.1827, 0.1684, 0.0534], ["S", 0.8505, 0.8363, 0.993], ["S", 0.8506, 0.8359, 0.1136], ["W", 0.3517, 0.503, 0.0544], ["S", 0.0164, 0.1702, 0.9933], ["S", 0.0162, 0.1675, 0.1148], ["W", 0.5165, 0.8355, 0.0531], ["S", 0.1857, 0.502, 0.9948], ["S", 0.184, 0.5029, 0.1153], ["W", 0.5171, 0.3356, 0.0534], ["S", 0.1825, 0.0024, 0.9923], ["S", 0.1843, 0.0028, 0.1138], ["W", 0.6828, 0.6686, 0.0534], ["S", 0.3497, 0.3362, 0.9931], ["S", 0.35, 0.3345, 0.1138], ["W", 0.8497, 0.003, 0.0534], ["S", 0.5164, 0.6685, 0.9929], ["S", 0.5182, 0.6712, 0.1146], ["W", 0.6813, 0.1681, 0.0532], ["S", 0.3489, 0.834, 0.9926], ["S", 0.3508, 0.837, 0.1139], ["W", 0.85, 0.5031, 0.0544], ["S", 0.5163, 0.1695, 0.9921], ["S", 0.516, 0.1686, 0.1138], ["W", 0.0178, 0.8362, 0.0536], ["S", 0.6845, 0.5027, 0.9929], ["S", 0.6829, 0.5027, 0.1144], ["W", 0.0174, 0.3351, 0.0549], ["S", 0.6833, 0.002, 0.9925], ["S", 0.6817, 0.003, 0.1131], ["Ta", 0.4763, 0.3518, 0.4749], ["Ta", 0.8663, 0.5317, 0.7526], ["Zn", 0.6272, 0.1782, 0.4777], ["O", 0.0427, 0.592, 0.404], ["O", 0.7846, 0.7196, 0.5618], ["O", 0.6015, 0.8237, 0.4738], ["O", 0.7937, 0.211, 0.5146], ["O", 0.175, 0.0351, 0.8022], ["O", 0.5472, 0.5518, 0.4719], ["O", 0.9299, 0.071, 0.4968], ["Zn", 0.4321, 0.5591, 0.615], ["Zn", 0.2265, 0.6355, 0.8024], ["O", 0.9163, 0.9783, 0.3982], ["O", 0.5679, 0.5022, 0.6342], ["O", 0.6814, 0.1061, 0.4154], ["O", 0.3963, 0.9523, 0.6463], ["Zn", 0.7984, 0.4882, 0.2917], ["O", 0.2503, 0.3159, 0.7707], ["O", 0.7988, 0.589, 0.3565], ["O", 0.0429, 0.6153, 0.7983], ["Zn", 0.1221, 0.3834, 0.8712], ["O", 0.9282, 0.0442, 0.7716], ["O", 0.2033, 0.8474, 0.7145], ["Zn", 0.1648, 0.7746, 0.3668], ["Zn", 0.5901, 0.4884, 0.3562], ["O", 0.1031, 0.4588, 0.5116], ["O", 0.2841, 0.3748, 0.6493], ["O", 0.4792, 0.0058, 0.5299], ["O", 0.4302, 0.1517, 0.4666], ["O", 0.6881, 0.3783, 0.4414], ["Zn", 0.6738, 0.9098, 0.6635], ["O", 0.4668, 0.6631, 0.2651], ["Zn", 0.922, 0.4044, 0.5374], ["O", 0.7646, 0.9513, 0.2146], ["O", 0.6928, 0.5076, 0.7366], ["O", 0.4736, 0.5619, 0.7392], ["Zn", 0.369, 0.1705, 0.78], ["Zn", 0.7135, 0.7197, 0.4976], ["Zn", 0.9053, 0.8595, 0.6086], ["Zn", 0.1937, 0.1383, 0.5517], ["Zn", 0.0919, 0.8129, 0.2675], ["O", 0.0165, 0.2783, 0.7042], ["Ta", 0.4457, 0.5072, 0.8072], ["O", 0.6063, 0.6535, 0.8384], ["O", 0.0812, 0.8536, 0.6201], ["O", 0.2974, 0.8989, 0.4182], ["O", 0.7875, 0.8194, 0.6734], ["O", 0.4623, 0.895, 0.7453], ["Zn", 0.5103, 0.1668, 0.5789], ["O", 0.1552, 0.4944, 0.3081], ["O", 0.4271, 0.1449, 0.2408], ["Zn", 0.4394, 0.0087, 0.2847], ["Zn", 0.0931, 0.205, 0.6528], ["O", 0.4433, 0.3576, 0.3993], ["Zn", 0.1567, 0.3353, 0.2828], ["O", 0.3204, 0.1343, 0.6046], ["O", 0.2683, 0.8231, 0.298], ["O", 0.5003, 0.1255, 0.8238], ["Zn", 0.8549, 0.5585, 0.4279], ["O", 0.2997, 0.532, 0.839], ["Ta", 0.496, 0.6822, 0.4253], ["Zn", 0.0237, 0.6573, 0.6239], ["O", 0.0133, 0.0795, 0.5913], ["Zn", 0.5264, 0.8536, 0.5445], ["Ta", 0.3313, 0.766, 0.6828], ["Zn", 0.2333, 0.61, 0.559], ["O", 0.1541, 0.979, 0.5029], ["Zn", 0.9817, 0.9376, 0.4685], ["O", 0.4364, 0.7699, 0.375], ["O", 0.2475, 0.6102, 0.7299], ["O", 0.9172, 0.7468, 0.7663], ["O", 0.4878, 0.1264, 0.3507], ["O", 0.5692, 0.3522, 0.5381], ["O", 0.1108, 0.0507, 0.6912], ["Zn", 0.6319, 0.8411, 0.2709], ["O", 0.9352, 0.5364, 0.6854], ["Zn", 0.6728, 0.2673, 0.3787], ["Zn", 0.3257, 0.6753, 0.3062], ["O", 0.2892, 0.8378, 0.8277], ["O", 0.6269, 0.6794, 0.3781], ["Ta", 0.5209, 0.965, 0.8115], ["Zn", 0.7016, 0.5197, 0.5805], ["O", 0.0324, 0.4771, 0.9012], ["Zn", 0.6455, 0.6241, 0.6952], ["O", 0.7027, 0.9664, 0.5863], ["Zn", 0.1223, 0.8361, 0.7875], ["Zn", 0.9303, 0.9044, 0.7266], ["Zn", 0.9344, 0.9897, 0.251], ["O", 0.305, 0.5471, 0.4369], ["O", 0.6335, 0.2561, 0.6359], ["O", 0.8054, 0.3309, 0.7582], ["O", 0.9662, 0.1636, 0.2892], ["O", 0.4651, 0.3486, 0.822], ["O", 0.0881, 0.965, 0.2347], ["Zn", 0.8325, 0.3624, 0.6413], ["Zn", 0.4883, 0.5081, 0.2577], ["O", 0.4014, 0.1575, 0.7072], ["Zn", 0.0461, 0.144, 0.3585], ["Zn", 0.5214, 0.9697, 0.376], ["O", 0.2049, 0.6625, 0.6277], ["Zn", 0.7911, 0.1586, 0.2986], ["O", 0.9744, 0.6097, 0.2572], ["O", 0.4843, 0.7481, 0.6599], ["O", 0.2873, 0.2915, 0.4993], ["O", 0.8, 0.8381, 0.3019], ["Zn", 0.2299, 0.4312, 0.7137], ["Ta", 0.3044, 0.947, 0.4867], ["O", 0.0025, 0.2837, 0.809], ["Zn", 0.5588, 0.1079, 0.6869], ["O", 0.5158, 0.8438, 0.8654], ["O", 0.861, 0.743, 0.4444], ["Zn", 0.7909, 0.6901, 0.8296], ["O", 0.0363, 0.8395, 0.3444], ["O", 0.8237, 0.3376, 0.3269], ["O", 0.8764, 0.5103, 0.5817], ["Zn", 0.1714, 0.6108, 0.4577], ["Zn", 0.2496, 0.1381, 0.2503], ["O", 0.7118, 0.0676, 0.8038], ["O", 0.6106, 0.9956, 0.2989], ["Ta", 0.8662, 0.1941, 0.7534], ["O", 0.4238, 0.6568, 0.5564], ["Zn", 0.0164, 0.4235, 0.363], ["Ta", 0.8652, 0.1183, 0.5605], ["Zn", 0.3618, 0.1906, 0.3576], ["O", 0.2981, 0.3433, 0.232], ["O", 0.7256, 0.0837, 0.6982], ["O", 0.2183, 0.1982, 0.3216], ["Zn", 0.1695, 0.3563, 0.4646], ["O", 0.5959, 0.4327, 0.2832], ["O", 0.9325, 0.278, 0.6031], ["O", 0.7827, 0.4968, 0.8335], ["Zn", 0.4351, 0.3145, 0.6593], ["O", 0.9573, 0.7609, 0.8758], ["Zn", 0.627, 0.3216, 0.8308], ["O", 0.0301, 0.2789, 0.4072], ["O", 0.1343, 0.2137, 0.8771], ["Ta", 0.2318, 0.9897, 0.6634], ["Zn", 0.9634, 0.5861, 0.8697], ["Ta", 0.8534, 0.7919, 0.364], ["Ta", 0.1063, 0.1652, 0.8078], ["O", 0.2334, 0.7584, 0.5105], ["Zn", 0.8519, 0.1149, 0.4356], ["H", 0.7533, 0.8963, 0.184], ["H", 0.4986, 0.2385, 0.2526], ["H", 0.2889, 0.3561, 0.1952], ["H", 0.034, 0.5692, 0.2641], ["H", 0.2734, 0.8363, 0.8646], ["H", 0.9535, 0.7975, 0.9093], ["H", 0.5597, 0.7853, 0.8637], ["H", 0.9656, 0.4167, 0.9271]]}, "structure_after_r2scan": {"lattice_angstrom": [[10.97, 0.0, 0.0], [-5.485, 9.5, 0.0], [0.0, 0.0, 25.767]], "sites_fractional": [["W", 0.2133, 0.6729, 0.0572], ["S", 0.8794, 0.3392, 0.9976], ["S", 0.8782, 0.3387, 0.1177], ["W", 0.3796, 0.0065, 0.0562], ["S", 0.0472, 0.6735, 0.9962], ["S", 0.0473, 0.674, 0.1183], ["W", 0.2128, 0.1726, 0.0567], ["S", 0.8802, 0.8405, 0.9958], ["S", 0.8803, 0.8399, 0.1171], ["W", 0.3806, 0.5062, 0.057], ["S", 0.0462, 0.1735, 0.9962], ["S", 0.0461, 0.1717, 0.1183], ["W", 0.5466, 0.8401, 0.0561], ["S", 0.2146, 0.5058, 0.9968], ["S", 0.2141, 0.5064, 0.1184], ["W", 0.5471, 0.3397, 0.0562], ["S", 0.2126, 0.0065, 0.9954], ["S", 0.2142, 0.0065, 0.1176], ["W", 0.7132, 0.6729, 0.0564], ["S", 0.3795, 0.3396, 0.9955], ["S", 0.3812, 0.3388, 0.1171], ["W", 0.879, 0.007, 0.0567], ["S", 0.5461, 0.6724, 0.9955], ["S", 0.5473, 0.6739, 0.1175], ["W", 0.711, 0.1719, 0.056], ["S", 0.3787, 0.8386, 0.9955], ["S", 0.3807, 0.8408, 0.1176], ["W", 0.8803, 0.5078, 0.0573], ["S", 0.5454, 0.1728, 0.9949], ["S", 0.5461, 0.1728, 0.1172], ["W", 0.0473, 0.84, 0.0569], ["S", 0.7143, 0.5069, 0.9955], ["S", 0.7126, 0.5065, 0.1177], ["W", 0.0473, 0.3394, 0.0576], ["S", 0.7128, 0.0061, 0.9949], ["S", 0.7117, 0.0083, 0.1164], ["Ta", 0.4637, 0.3491, 0.4746], ["Ta", 0.8721, 0.5375, 0.7517], ["Zn", 0.6162, 0.1766, 0.4773], ["O", 0.0282, 0.5901, 0.4042], ["O", 0.7773, 0.7209, 0.5607], ["O", 0.5882, 0.8222, 0.4721], ["O", 0.7846, 0.2098, 0.5135], ["O", 0.1775, 0.0396, 0.8015], ["O", 0.5329, 0.5485, 0.4708], ["O", 0.9217, 0.0725, 0.4962], ["Zn", 0.4335, 0.5638, 0.6149], ["Zn", 0.2341, 0.6398, 0.8008], ["O", 0.9014, 0.9741, 0.399], ["O", 0.5678, 0.5051, 0.6346], ["O", 0.6652, 0.1024, 0.414], ["O", 0.394, 0.9542, 0.6447], ["Zn", 0.7804, 0.4846, 0.2904], ["O", 0.2554, 0.3214, 0.7705], ["O", 0.7837, 0.5853, 0.3558], ["O", 0.0479, 0.6141, 0.7963], ["Zn", 0.1293, 0.3892, 0.8693], ["O", 0.9315, 0.0492, 0.7708], ["O", 0.205, 0.8493, 0.7137], ["Zn", 0.1493, 0.7723, 0.3665], ["Zn", 0.5747, 0.4826, 0.3559], ["O", 0.0949, 0.4564, 0.5109], ["O", 0.2834, 0.3758, 0.6484], ["O", 0.4689, 0.0044, 0.5286], ["O", 0.4175, 0.1487, 0.4658], ["O", 0.6728, 0.3744, 0.4406], ["Zn", 0.6732, 0.913, 0.6638], ["O", 0.4451, 0.6552, 0.2642], ["Zn", 0.9133, 0.4036, 0.5359], ["O", 0.7387, 0.9114, 0.2115], ["O", 0.6952, 0.5097, 0.7378], ["O", 0.4796, 0.5696, 0.7394], ["Zn", 0.3718, 0.1744, 0.7793], ["Zn", 0.6959, 0.7171, 0.4983], ["Zn", 0.9006, 0.8593, 0.6079], ["Zn", 0.1853, 0.1365, 0.5516], ["Zn", 0.0742, 0.8091, 0.267], ["O", 0.0183, 0.2832, 0.704], ["Ta", 0.454, 0.5123, 0.8069], ["O", 0.614, 0.6582, 0.8387], ["O", 0.0752, 0.8527, 0.621], ["O", 0.2857, 0.8976, 0.417], ["O", 0.7871, 0.8227, 0.6736], ["O", 0.4669, 0.8995, 0.7428], ["Zn", 0.5029, 0.1639, 0.5782], ["O", 0.1346, 0.4914, 0.3075], ["O", 0.405, 0.1409, 0.2396], ["Zn", 0.4218, 0.0054, 0.283], ["Zn", 0.0906, 0.2075, 0.6521], ["O", 0.427, 0.3525, 0.3989], ["Zn", 0.1355, 0.3307, 0.2842], ["O", 0.3139, 0.1326, 0.6035], ["O", 0.2508, 0.82, 0.2972], ["O", 0.5064, 0.1293, 0.8195], ["Zn", 0.8392, 0.5551, 0.4276], ["O", 0.308, 0.5378, 0.8383], ["Ta", 0.4813, 0.6788, 0.4243], ["Zn", 0.0209, 0.6568, 0.6222], ["O", 0.0049, 0.0787, 0.5911], ["Zn", 0.5174, 0.8536, 0.5443], ["Ta", 0.3301, 0.7677, 0.6808], ["Zn", 0.2292, 0.6061, 0.5576], ["O", 0.1417, 0.9743, 0.5027], ["Zn", 0.9674, 0.9335, 0.4693], ["O", 0.4227, 0.7669, 0.3735], ["O", 0.251, 0.6135, 0.7284], ["O", 0.9211, 0.749, 0.7655], ["O", 0.4708, 0.1228, 0.3491], ["O", 0.5581, 0.3509, 0.5375], ["O", 0.1109, 0.0551, 0.6907], ["Zn", 0.6107, 0.8329, 0.2729], ["O", 0.933, 0.5336, 0.6841], ["Zn", 0.6543, 0.2633, 0.3778], ["Zn", 0.3064, 0.6706, 0.3058], ["O", 0.2929, 0.8414, 0.8263], ["O", 0.6098, 0.6725, 0.3772], ["Ta", 0.5238, 0.9672, 0.8094], ["Zn", 0.696, 0.5194, 0.5795], ["O", 0.0471, 0.4858, 0.9033], ["Zn", 0.6492, 0.6269, 0.6955], ["O", 0.6943, 0.9677, 0.5859], ["Zn", 0.1255, 0.8402, 0.7883], ["Zn", 0.9326, 0.9074, 0.7264], ["Zn", 0.9123, 0.9809, 0.2511], ["O", 0.2903, 0.5421, 0.4346], ["O", 0.6277, 0.2551, 0.6346], ["O", 0.804, 0.3332, 0.7608], ["O", 0.9451, 0.1567, 0.2872], ["O", 0.4733, 0.3533, 0.8203], ["O", 0.0677, 0.9592, 0.2328], ["Zn", 0.8266, 0.3615, 0.6401], ["Zn", 0.4677, 0.501, 0.2584], ["O", 0.3992, 0.159, 0.706], ["Zn", 0.0251, 0.1369, 0.3576], ["Zn", 0.5006, 0.966, 0.3757], ["O", 0.2025, 0.6633, 0.6262], ["Zn", 0.7722, 0.1556, 0.2993], ["O", 0.9561, 0.6056, 0.2553], ["O", 0.4839, 0.751, 0.6579], ["O", 0.2734, 0.2868, 0.4982], ["O", 0.7816, 0.8386, 0.3045], ["Zn", 0.2333, 0.4339, 0.7133], ["Ta", 0.2931, 0.9448, 0.486], ["O", 0.0058, 0.2887, 0.8085], ["Zn", 0.5568, 0.1085, 0.6864], ["O", 0.5197, 0.8487, 0.865], ["O", 0.8444, 0.7391, 0.4442], ["Zn", 0.7986, 0.6926, 0.8308], ["O", 0.0202, 0.8359, 0.3432], ["O", 0.8062, 0.3346, 0.3264], ["O", 0.8711, 0.5115, 0.5804], ["Zn", 0.1587, 0.6072, 0.4569], ["Zn", 0.2269, 0.1339, 0.2496], ["O", 0.7151, 0.0668, 0.8024], ["O", 0.5928, 0.9923, 0.296], ["Ta", 0.868, 0.198, 0.7531], ["O", 0.4205, 0.6556, 0.5551], ["Zn", 0.9977, 0.4207, 0.3632], ["Ta", 0.8578, 0.1185, 0.5603], ["Zn", 0.3426, 0.1846, 0.3576], ["O", 0.2738, 0.339, 0.232], ["O", 0.7288, 0.0908, 0.6969], ["O", 0.1985, 0.1926, 0.3213], ["Zn", 0.1555, 0.3508, 0.4628], ["O", 0.578, 0.428, 0.2822], ["O", 0.9275, 0.2794, 0.602], ["O", 0.7906, 0.5036, 0.8343], ["Zn", 0.4329, 0.316, 0.6581], ["O", 0.9757, 0.7661, 0.8728], ["Zn", 0.638, 0.3268, 0.8225], ["O", 0.0127, 0.2747, 0.4058], ["O", 0.1372, 0.217, 0.8765], ["Ta", 0.2292, 0.991, 0.663], ["Zn", 0.9717, 0.5843, 0.8678], ["Ta", 0.8383, 0.7881, 0.3647], ["Ta", 0.1097, 0.1702, 0.807], ["O", 0.2265, 0.7564, 0.5093], ["Zn", 0.8352, 0.1111, 0.4359], ["H", 0.7285, 0.8344, 0.1903], ["H", 0.4775, 0.2343, 0.2513], ["H", 0.2583, 0.3612, 0.1972], ["H", 0.0155, 0.5651, 0.263], ["H", 0.2794, 0.839, 0.8634], ["H", 0.9893, 0.8191, 0.9041], ["H", 0.5665, 0.7928, 0.8631], ["H", 0.9759, 0.42, 0.9268]]}, "definitions": "The barrier for holes is the channel's valence edge less the insulator's, and that for electrons is the insulator's conduction edge less the channel's. By our own rule, the glass's valence edge passes over one filled level for every 20 anions, which in oxides usually puts it 0.2 to 0.7 eV under the highest, and with nitrogen can put it further. Its conduction edge passes over up to as many empty levels that are spread over fewer than ten atoms.", "run_times": ["r²SCAN and HSE06 on the channel in our DFT code, 2 runs (3 to 12 atoms): 22 to 28 s each on 16 vCPUs (AMD EPYC, Intel Xeon).", "melt, quench and vibrations of the glass with PET-MAD, 6 runs (115 atoms): 2,824 to 3,117 s each on 4 vCPUs (AMD EPYC).", "r²SCAN relaxation of the glass in our DFT code, 6 runs (115 atoms): 147 to 1,244 s each on 16 vCPUs (AMD EPYC, Intel Xeon).", "levels of the glass in our DFT code, once with HSE06 and twice with dielectric-dependent PBE0, 6 runs (115 atoms): 307 to 850 s each on 16 vCPUs (AMD EPYC, Intel Xeon).", "melt and quench of the film with PET-MAD, 16 runs (150 atoms): 2,291 to 3,642 s each on 4 vCPUs (AMD EPYC).", "relaxation of the sheet on the film with PET-MAD and D3, 16 runs (186 atoms): 314 to 884 s each on 4 vCPUs (AMD EPYC, Intel Xeon).", "r²SCAN+rVV10 relaxation of the stack in our DFT code, 16 runs (186 atoms): 72 to 226 s each on 16 vCPUs (AMD EPYC, Intel Xeon)."]}